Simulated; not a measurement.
{"formula": "UHSeBr", "space_group": "R3m", "property": "effective masses", "method": {"name": "r²SCAN+rVV10 without spin–orbit coupling or phonons, as the bare bands' conductivity masses, averaged over each edge's carriers at 300 K", "program": "The DFT code and BoltzTraP2 26.3.1", "known_error": "We have no test on magnets or on bands as narrow as its holes', whose masses depend strongly on the functional, and whose real carriers often hop as small polarons."}, "notes": ["A carrier's mass is the harmonic mean over directions.", "The distance to the next band is the least at one k-point, among the states within 0.1 eV of the edge.", "A density-of-states mass is that of one band with both spins which would hold as many carriers.", "Spin–orbit coupling splits a degenerate valence top, and can make the holes' density-of-states mass lighter.", "The moments are held in their order, which a real crystal may have lost at 300 K. Another order, even of nearly the same energy, can halve or double a heavy mass.", "Values are capped at 50 mₑ. A heavier mass is only rough, and the interpolation's noise can make it far too light.", "In reality an actinide's 5f bands are much changed by spin–orbit coupling and by correlation, which are left out, so the figures for any edge that is made of them are only a rough guide.", "Coordinates of k are in the reciprocal axes of the conventional cell.", "The remaining notes are on the crystal's structure and ground state.", "A partly filled 5f shell has several states in r²SCAN, and a calculation can end in one that is up to 0.1 eV per atom above the lowest, with another gap and another ranking of the magnetic orders.", "The ground state's moments on uranium are the spins alone, without the orbital moments that spin–orbit coupling brings. The real moments on uranium, and their order, may be quite different, or they may vanish.", "r²SCAN puts the filled 5f levels of uranium too high and the empty ones too low, so the real gap may be much wider than r²SCAN's.", "r²SCAN+rVV10 can choose the wrong magnetic order, or give one to a crystal that really has none."], "caution": "Some of these results are doubtful; see the notes after them.", "structure": {"cell": {"a": 3.854, "c": 20.596}, "sites": [["U", "3a", 0, 0, 0], ["H", "3a", 0, 0, 0.3384], ["Se", "3a", 0, 0, 0.5813], ["Br", "3a", 0, 0, 0.7628]], "relaxed_in": "r²SCAN+rVV10", "starting_structure": "a calculated one from the Alexandria database"}, "values": {"electron_mass_mₑ": 2.6, "electron_masses_by_direction_mₑ": {"in the ab plane": 1.7, "along c": "over 50"}, "electron_density_of_states_mass_mₑ": 2.6, "effective_density_of_conduction_states_at_300_K_per_cm3": 1.1e+20, "conduction_bottom_at": "zone-boundary point k = (0, 0, 1.5)", "distance_to_the_next_conduction_band_of_its_spin_eV": 0.9, "distance_to_the_conduction_bottom_of_the_other_spin_eV": 1.38, "hole_mass_mₑ": 5.3, "hole_masses_by_direction_mₑ": {"in the ab plane": 3.6, "along c": "over 50"}, "hole_density_of_states_mass_mₑ": 6.7, "effective_density_of_valence_states_at_300_K_per_cm3": 4.3e+20, "valence_top_at": "Γ", "distance_to_the_next_valence_band_of_its_spin_eV": 0.0, "distance_to_the_valence_top_of_the_other_spin_eV": 1.09}, "ground_state": {"method": "r²SCAN+rVV10", "program": "dft", "energy_above_hull_meV_per_atom": 64, "magnetic_order": "ferromagnetic", "kind_of_order_is_decided_in_this_method": false}, "notes_on_the_results": {"notes": ["The conduction band comes within 0.02 eV of its bottom at Γ too.", "Electrons, whose edge lies at the zone-boundary point k = (0, 0, 1.5): 1.71 mₑ in the ab plane and 1000 along c, with a harmonic mean of 2.57. Their band comes within 0.02 eV of that edge at Γ, where the gap counts as direct. Their density-of-states mass, that of one band with both spins which would hold as many carriers as all their valleys do, is 2.65 mₑ. At the edge's own wavevector, the next band of its spin lies 1.20 eV higher. Among the states within 0.1 eV of the edge, that vertical distance falls to about 0.90 eV. The other spin's edge lies about 1.38 eV higher.", "Holes, whose edge lies at Γ: 3.56 mₑ in the ab plane and 650 along c, with a harmonic mean of 5.32. Their density-of-states mass, that of one band with both spins which would hold as many carriers as all their valleys do, is 6.66 mₑ. Two bands of one spin meet at the edge, to within 5 meV. The other spin's edge lies about 1.09 eV lower.", "HSE06 puts the conduction bottom near k = (0.33, 0.33, 0), so the electrons' masses may differ from these.", "The gap of these bands, 0.15 eV, is well under HSE06's, 2.02, so their edges may be other states than the real ones, or have other shapes.", "The remaining notes are on the crystal's structure and ground state.", "The magnetic order is undecided, since the lowest states are too close to rank with confidence."]}, "run_times": {"this_property": ["r²SCAN+rVV10 single point with band energies, 4 runs (4 atoms, 512 k-points, spin-polarised): from 14 s (bands at 1 k-point) to 24 s (bands at 136 k-points) on 4 vCPUs (AMD EPYC), summing to 71 s.", "r²SCAN+rVV10 single point with band energies, 2 runs (4 atoms, 512 k-points, bands at 320 k-points, spin-polarised): 13 to 15 s each on 16 vCPUs (AMD EPYC).", "BoltzTraP2, band interpolation and Boltzmann transport (4 atoms, 3 bands, 262 irreducible k-points): 6 s on 4 vCPUs (AMD EPYC).", "Together these used 13 vCPU-minutes."]}}